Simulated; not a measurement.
{"formula": "Sr3Au3In8", "space_group": "Immm", "property": "plasma frequency and Fermi velocity", "method": {"name": "r²SCAN", "program": "The DFT code and BoltzTraP2 26.3.1", "known_error": "In our tests on 28 metals, its plasma frequencies missed the measured ones by 13% in the median and were mostly too high, most of all in the magnets Fe and FeSn, at 1.7 and 2.6 times the measured."}, "notes": ["BoltzTraP2 interpolated the bands from 1781 irreducible k-points. The sums over the Fermi surface are at 300 K, without spin–orbit coupling. The plasma frequency is Drude's, unscreened. All electrons are taken to have one mean free path λ, which isn't calculated. Correlations that make electrons heavier are left out."], "structure": {"cell": {"a": 4.759, "b": 11.383, "c": 13.553}, "sites": [["Sr", "2a", 0, 0, 0], ["Sr", "4i", 0, 0, 0.3344], ["Au", "2d", 0.5, 0, 0.5], ["Au", "4h", 0, 0.2435, 0.5], ["In", "8l", 0, 0.2851, 0.1191], ["In", "8l", 0, 0.3713, 0.3263]], "relaxed_in": "r²SCAN", "starting_structure": "a calculated one from the Alexandria database"}, "values": {"plasma_frequency_eV": 3.6, "rms_fermi_velocity_1e5_m_per_s": 5.93, "resistivity_times_mean_free_path_1e-16_ohm_m2": 24.1, "lowest_plasma_frequency_eV": 3.29, "highest_plasma_frequency_eV": 3.9, "resistivity_times_mean_free_path_along_best_axis_1e-16_ohm_m2": 20.8, "resistivity_times_mean_free_path_along_worst_axis_1e-16_ohm_m2": 27.5}, "ground_state": {"method": "r²SCAN", "program": "dft", "energy_above_hull_meV_per_atom": 60, "magnetic_order": "none"}, "notes_on_the_results": {"notes": ["The plasma frequency is 3.90 eV along a, 3.58 along b and 3.29 along c, with a root mean square of 3.60. On their own k-mesh, these sums have 0.37 states per eV and atom at the Fermi level.", "The resistivity times λ is 20.8 × 10⁻¹⁶ Ω m² along a, 25.0 along b and 27.5 along c, with a harmonic mean of 24.1.", "The remaining notes are on the crystal's structure and ground state.", "Another structure of this formula, one from Alexandria in space group C2/m, lies 7 meV per atom below the crystal."]}, "run_times": {"this_property": ["r²SCAN single point with band energies, 10 runs (14 atoms, 135 k-points): from 11 s (bands at 44 k-points) to 72 s (bands at 320 k-points) on 16 vCPUs (Intel Xeon), summing to 7.8 min.", "BoltzTraP2, band interpolation and Boltzmann transport, 5 runs (14 atoms, 8 bands): from 5 s (44 irreducible k-points) to 40 s (1,781 irreducible k-points) on 4 vCPUs (Intel Xeon), summing to 75 s.", "Together these used 2.1 vCPU-hours."]}}